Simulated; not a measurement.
{"formula": "CaY3Mg4", "space_group": "P4/mmm", "property": "electric field gradients and quadrupole couplings", "method": {"name": "r²SCAN", "program": "dft", "known_error": "In our tests on 74 crystals, none a known magnet or with a U, 83 quadrupole couplings lay typically 10% from the measured ones, but small ones can be far off, and in four salts with nearly degenerate d orbitals Fe's Mössbauer splittings were mostly 1.6 to 3 times too large."}, "notes": ["The gradients are for atoms at rest. Vzz is the tensor's principal value of largest size. A coupling is the size of eQVzz/h, for the isotope's tabulated quadrupole moment Q (Stone, IAEA, INDC(NDS)-0833, 2021). A site's number counts its element's sites in the structure's order.", "The gradients are those of the magnetic state, whose order, uneven filling of the orbitals or slight distortion can give a site a gradient or an asymmetry that the structure's symmetry forbids. Where it makes a site's atoms differ, the largest is given. An NQR line leaves out the hyperfine field of that order, which would split it."], "caution": "Some of these results are doubtful; see the notes after them.", "values": {"sites": {"Ca": {"Vzz_1e21_V_per_m2": 0.24, "asymmetry": 0.0, "isotope": "43Ca", "quadrupole_coupling_size_MHz": 0.235, "highest_NQR_line_MHz": 0.05}, "Y1": {"Vzz_1e21_V_per_m2": 3.81, "asymmetry": 0.0}, "Y2": {"Vzz_1e21_V_per_m2": -3.09, "asymmetry": 0.0}, "Y3": {"Vzz_1e21_V_per_m2": -0.19, "asymmetry": 0.0}, "Mg": {"Vzz_1e21_V_per_m2": 0.25, "asymmetry": 0.94, "Vzz_axis": "at right angles to c", "isotope": "25Mg", "quadrupole_coupling_size_MHz": 1.23, "highest_NQR_line_MHz": 0.328}}}, "structure": {"cell": {"a": 5.437, "c": 7.717}, "sites": [["Ca", "1a", 0, 0, 0], ["Y", "1b", 0, 0, 0.5], ["Y", "1c", 0.5, 0.5, 0], ["Y", "1d", 0.5, 0.5, 0.5], ["Mg", "4i", 0, 0.5, 0.2555]], "relaxed_in": "r²SCAN", "starting_structure": "a calculated one from the Alexandria database"}, "ground_state": {"method": "r²SCAN", "program": "dft", "energy_above_hull_meV_per_atom": 12, "magnetic_order": "ferromagnetic", "kind_of_order_is_decided_in_this_method": false}, "notes_on_the_results": {"notes": ["At Ca, Y1, Y2 and Y3, a coarser mesh of k-points may change the gradient by up to a quarter, or by 0.04 × 10²¹ V/m² where it is small.", "Where the asymmetry is near 1, Vzz's sign and axis say little.", "The remaining notes are on the crystal's structure and ground state.", "The magnetic order is undecided, since a rougher run with opposed spins, which are slight within the atomic spheres, ended near or below parallel spins and wasn't followed up. DFT often gives a metal weak moments that the real one lacks, so this one's may not be real."]}, "run_times": {"this_property": ["r²SCAN single point with electric field gradients, 2 runs (8 atoms, spin-polarised): 29 s (810 k-points) and 50 s (1,694 k-points) on 16 vCPUs (AMD EPYC)."]}}